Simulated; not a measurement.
{"formula": "Sr2Ga3Al4Sn", "space_group": "P-4m2", "property": "plasma frequency and Fermi velocity", "method": {"name": "r²SCAN", "program": "The DFT code and BoltzTraP2 26.3.1", "known_error": "In our tests on 28 metals, its plasma frequencies missed the measured ones by 13% in the median and were mostly too high, most of all in the magnets Fe and FeSn, at 1.7 and 2.6 times the measured."}, "notes": ["BoltzTraP2 interpolated the bands from 1470 irreducible k-points. The sums over the Fermi surface are at 300 K, without spin–orbit coupling. The plasma frequency is Drude's, unscreened. All electrons are taken to have one mean free path λ, which isn't calculated. Correlations that make electrons heavier are left out."], "values": {"plasma_frequency_eV": 4.56, "rms_fermi_velocity_1e5_m_per_s": 9.03, "resistivity_times_mean_free_path_1e-16_ohm_m2": 24.4, "lowest_plasma_frequency_eV": 1.67, "highest_plasma_frequency_eV": 5.46, "resistivity_times_mean_free_path_along_best_axis_1e-16_ohm_m2": 17.6, "resistivity_times_mean_free_path_along_worst_axis_1e-16_ohm_m2": 107}, "structure": {"cell": {"a": 4.562, "c": 10.812}, "sites": [["Sr", "2g", 0, 0.5, 0.2554], ["Ga", "1a", 0, 0, 0], ["Ga", "2g", 0, 0.5, 0.6275], ["Al", "1c", 0.5, 0.5, 0.5], ["Al", "1d", 0, 0, 0.5], ["Al", "2g", 0, 0.5, 0.8615], ["Sn", "1b", 0.5, 0.5, 0]], "relaxed_in": "r²SCAN", "starting_structure": "a calculated one from the Alexandria database"}, "ground_state": {"method": "r²SCAN", "program": "dft", "energy_above_hull_meV_per_atom": 63, "magnetic_order": "none"}, "notes_on_the_results": {"notes": ["The plasma frequency is 5.46 eV in the ab plane and 1.67 along c, with a root mean square of 4.56. On their own k-mesh, these sums have 0.22 states per eV and atom at the Fermi level.", "The resistivity times λ is 17.6 × 10⁻¹⁶ Ω m² in the ab plane and 107 along c, with a harmonic mean of 24.4."]}, "run_times": {"this_property": ["r²SCAN single point with band energies (10 atoms, 196 k-points, bands at 40 k-points): 20 s on 4 vCPUs (Intel Xeon).", "r²SCAN single point with band energies, 8 runs (10 atoms, 196 k-points): from 12 s (bands at 105 k-points) to 71 s (bands at 1,470 k-points) on 16 vCPUs (AMD EPYC), summing to 3.2 min.", "BoltzTraP2, band interpolation and Boltzmann transport, 5 runs (10 atoms): from 6 s (5 bands, 40 irreducible k-points) to 19 s (6 bands, 1,470 irreducible k-points) on 4 vCPUs (Intel Xeon), summing to 52 s.", "Together these used 55 vCPU-minutes."]}}